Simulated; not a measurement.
{"formula": "Zr3TiSe8", "space_group": "R-3m", "property": "relaxed structure and formation energy", "method": {"name": "r²SCAN+rVV10", "program": "dft", "known_error": "On layered crystals in our tests, it missed measured formation enthalpies by 0.08 eV per atom and volumes by 1.9% on average. Its competing phases and elements may have used any of our builds. Put on one zero, their energies agreed within 0.13 meV per atom in nine of ten, but about one magnetic run in fifty ended in another state."}, "notes": ["A learned potential took the relaxation's first steps, and DFT finished it. No distortion of lower symmetry was looked for, except any that an order of spins or orbitals brings, so the crystal may be unstable against one.", "The hull is built from a list of measured and predicted phases of these elements, in the same method. Most of those were relaxed by a learned potential and then loosely by DFT, which in a few left the potential's cell as it was.", "In our tests the cohesive energies of 22 transition metals missed by 0.4 eV per atom on average, and a compound carries its elements' errors in proportion.", "A label such as Se1 counts that element's sites, in the structure's order.", "The formation energy is relative to ω-Zr (lower in r²SCAN+rVV10 than its usual form), ω-Ti (lower in r²SCAN+rVV10 than its usual form) and trigonal Se."], "caution": "Some of these results are doubtful; see the notes after them.", "structure": {"cell": {"a": 7.473, "c": 18.978}, "sites": [["Zr", "9d", 0.5, 0, 0.5], ["Ti", "3b", 0, 0, 0.5], ["Se", "6c", 0, 0, 0.2503], ["Se", "18h", 0.1606, 0.8394, 0.5813]], "relaxed_in": "r²SCAN+rVV10", "before_relaxation": {"source": "a calculated one from the Alexandria database", "space_group": "C2/m", "cell": {"a": 12.956, "b": 7.49, "c": 8.183, "beta": 122.52}, "sites": [["Zr", "2a", 0, 0, 0], ["Zr", "4e", 0.25, 0.25, 0], ["Ti", "2b", 0, 0.5, 0], ["Se", "4i", 0.2465, 0, 0.235], ["Se", "4i", 0.2624, 0, 0.7728], ["Se", "8j", 0.003, 0.2595, 0.7729]]}}, "values": {"formation_energy_eV_per_atom": -1.478, "energy_above_hull_meV_per_atom": 25, "cohesive_energy_eV_per_atom": 5.18, "band_gap_eV": 0.23, "gap_is_direct": true, "least_direct_gap_eV": 0.23, "density_g_per_cm3": 5.17, "volume_Å3_per_atom": 25.49, "magnetic_order": "none", "dimensions_of_bonding": 2, "is_polar": false, "nearest_neighbours_Å": {"Ti–Se": 2.59, "Zr–Se": 2.68}, "neighbours": {"Zr": "6 Se at 2.68 Å [ZrSe₆ octahedron]", "Ti": "6 Se at 2.59 Å [TiSe₆ octahedron]", "Se1": "3 Zr at 2.68 Å", "Se2": "1 Ti at 2.59 Å and 2 Zr at 2.68 Å"}, "shortest_distances_of_other_pairs_Å": {"Zr–Zr": 3.74, "Zr–Ti": 3.74}, "lowest_mixture_of_other_formulas": [{"formula": "ZrSe2", "space_group": "P-3m1", "share_of_atoms": 0.75, "formation_energy_eV_per_atom": -1.57, "structure_is_from": "the Materials Project"}, {"formula": "TiSe2", "space_group": "P-3m1", "share_of_atoms": 0.25, "formation_energy_eV_per_atom": -1.304, "structure_is_from": "the Materials Project"}], "energy_above_that_mixture_meV_per_atom": 25}, "notes_on_the_results": {"notes": ["With a gap as narrow as this crystal's, r²SCAN+rVV10 can put the wrong valley lowest, as it does in Ge.", "The crystal's relaxation began in space group C2/m with 12 atoms in the primitive cell, and ended within 0.03 Å of the higher symmetry of space group R-3m.", "Through its 6 Se, Zr shares edges with 4 Zr and 2 Ti. Through its 6 Se, Ti shares edges with 6 Zr.", "The strongest bonds, judged by their lengths, form layers, and the shortest contact between those is Se–Se at 3.81 Å.", "No other structure of this formula was found to lie lower.", "No lower state came from starting with parallel or opposed spins.", "The band gap is direct, at Γ.", "In r²SCAN+rVV10, a gap as narrow as this crystal's is often half the real one, or less."]}, "run_times": {"relaxation_and_ground_state": ["The learned potential PET-MAD, first guess at the structure, which DFT may not use (12 atoms): 11 s on 4 vCPUs (Intel Xeon).", "r²SCAN+rVV10 single point, 6 runs (12 atoms): from 11 s (48 k-points, light settings) to 20 s (3×3×3 k-mesh, spin-polarised) on 4 vCPUs (AMD EPYC), summing to 90 s.", "r²SCAN+rVV10 single point, 4 runs: from 9 s (12 atoms, 128 k-points) to 25 s (24 atoms, 24 k-points, spin-polarised, light settings) on 16 vCPUs (AMD EPYC), summing to 76 s.", "r²SCAN+rVV10 relaxation, 2 runs (12 atoms): 12 s (5×5×5 k-mesh, 2 steps) and 18 s (72 k-points, 7 steps) on 16 vCPUs (AMD EPYC).", "r²SCAN+rVV10 single point with band energies (12 atoms, 72 k-points, bands at 134 k-points): 14 s on 16 vCPUs (AMD EPYC).", "r²SCAN+rVV10 single point with band energies (12 atoms, 72 k-points, bands at 5 k-points): 16 s on 4 vCPUs (AMD EPYC).", "Together these used 40 vCPU-minutes."]}}